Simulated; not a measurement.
{"formula": "C5H7Cl2N5", "space_group": "Pnma", "property": "band gap", "method": {"name": "HSE06, without phonons or spin–orbit coupling, but for the values that name the coupling", "program": "dft", "known_error": ""}, "values": {"band_gap_eV": 3.81, "gap_type": "direct", "valence_top_at": "Γ", "conduction_bottom_at": "Γ", "least_direct_gap_eV": 3.81, "band_gap_with_spin_orbit_eV": 3.81}, "structure": {"cell": {"a": 13.359, "b": 6.347, "c": 9.4}, "sites": [["C", "4c", 0.0777, 0.25, 0.2159], ["C", "4c", 0.0808, 0.25, 0.451], ["C", "4c", 0.1281, 0.25, 0.6752], ["C", "4c", 0.1842, 0.25, 0.4568], ["C", "4c", 0.2385, 0.25, 0.3287], ["H", "4c", 0.0414, 0.25, 0.1126], ["H", "4c", 0.1254, 0.25, 0.7898], ["H", "4c", 0.2146, 0.25, 0.112], ["H", "4c", 0.2847, 0.25, 0.6349], ["H", "4c", 0.3719, 0.25, 0.2203], ["H", "4c", 0.3786, 0.25, 0.408], ["H", "4c", 0.4748, 0.25, 0.8772], ["N", "4c", 0.0245, 0.25, 0.3328], ["N", "4c", 0.0481, 0.25, 0.5893], ["N", "4c", 0.1788, 0.25, 0.2116], ["N", "4c", 0.2111, 0.25, 0.5975], ["N", "4c", 0.3363, 0.25, 0.3163], ["Cl", "4c", 0.3031, 0.25, 0.942], ["Cl", "4c", 0.4398, 0.25, 0.6109]], "relaxed_in": "r²SCAN+rVV10", "starting_structure": "a measured one from the Crystallography Open Database"}, "ground_state": {"method": "r²SCAN+rVV10", "program": "dft", "energy_above_hull_meV_per_atom": 125, "band_gap_eV": 3.0, "magnetic_order": "none"}, "notes_on_the_results": {"notes": ["Spin–orbit coupling doesn't change the gap in r²SCAN on this structure, and so is taken not to change HSE06's."]}, "run_times": {"this_property": ["HSE06 single point with band energies (76 atoms, 8 k-points, bands at 4 k-points): 34 s on 32 vCPUs (Intel Xeon).", "r²SCAN single point, 2 runs (76 atoms): 9 s (12 k-points) and 16 s (48 k-points) on 16 vCPUs (Intel Xeon).", "r²SCAN single point with band energies, 2 runs (76 atoms, 12 k-points): 16 s (bands at 7 k-points) and 49 s (bands at 80 k-points) on 16 vCPUs (Intel Xeon).", "r²SCAN+SOC single point with band energies (76 atoms, 12 k-points, with a search for the band edges over many further k-points): 55 s on 16 vCPUs (Intel Xeon).", "Together these used 57 vCPU-minutes.", "Of these, the runs added for a study of the band edges with spin–orbit coupling (methods run: r²SCAN, r²SCAN+SOC) used 39 vCPU-minutes.", "A calculation may also rest on runs that weren't added for it."]}}